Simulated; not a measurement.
{"formula": "SrIn4Sn4", "space_group": "P4_2/nmc", "property": "plasma frequency and Fermi velocity", "method": {"name": "r²SCAN", "program": "The DFT code and BoltzTraP2 26.3.1", "known_error": "In our tests on 28 metals, its plasma frequencies missed the measured ones by 13% in the median and were mostly too high, most of all in the magnets Fe and FeSn, at 1.7 and 2.6 times the measured."}, "notes": ["BoltzTraP2 interpolated the bands from 288 irreducible k-points. The sums over the Fermi surface are at 300 K, without spin–orbit coupling. The plasma frequency is Drude's, unscreened. All electrons are taken to have one mean free path λ, which isn't calculated. Correlations that make electrons heavier are left out.", "The remaining notes are on the crystal's structure and ground state.", "r²SCAN puts grey tin, the reference for Sn, about 0.1 eV per atom too far below white tin, the metal (against the real difference in Mehl et al., arXiv:2010.07168). So a metal's formation energy can be about 0.1 eV too high for each Sn atom, as our fit to measured intermetallics also finds, with a wide scatter. That changes its energy above the hull only where elemental Sn is a competing phase."], "values": {"plasma_frequency_eV": 2.37, "rms_fermi_velocity_1e5_m_per_s": 5.94, "resistivity_times_mean_free_path_1e-16_ohm_m2": 57.6, "lowest_plasma_frequency_eV": 2.05, "highest_plasma_frequency_eV": 2.9, "resistivity_times_mean_free_path_along_best_axis_1e-16_ohm_m2": 43.2, "resistivity_times_mean_free_path_along_worst_axis_1e-16_ohm_m2": 69.1}, "structure": {"origin_choice": 2, "cell": {"a": 6.772, "c": 11.666}, "sites": [["Sr", "2a", 0.75, 0.25, 0.75], ["In", "8g", 0.25, 0.0402, 0.6947], ["Sn", "8g", 0.25, 0.5222, 0.9624]], "relaxed_in": "r²SCAN", "starting_structure": "a calculated one from the Alexandria database"}, "ground_state": {"method": "r²SCAN", "program": "dft", "energy_above_hull_meV_per_atom": 131, "magnetic_order": "none"}, "notes_on_the_results": {"notes": ["The plasma frequency is 2.05 eV in the ab plane and 2.90 along c, with a root mean square of 2.37. On their own k-mesh, these sums have 0.18 states per eV and atom at the Fermi level.", "The resistivity times λ is 69.1 × 10⁻¹⁶ Ω m² in the ab plane and 43.2 along c, with a harmonic mean of 57.6."]}, "run_times": {"this_property": ["r²SCAN single point with band energies, 7 runs (18 atoms, 96 k-points): from 19 s (bands at 50 k-points) to 2.2 min (bands at 320 k-points) on 16 vCPUs (Intel Xeon), summing to 7.2 min.", "BoltzTraP2, band interpolation and Boltzmann transport, 4 runs (18 atoms): from 3 s (6 bands, 24 irreducible k-points) to 5 s (7 bands, 288 irreducible k-points) on 4 vCPUs (AMD EPYC), summing to 15 s.", "Together these used 1.9 vCPU-hours."]}}